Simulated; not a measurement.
{"material": "amorphous Ti₆₀Zr₂₈Mg₁₂ oxide", "family": "amorphous high-κ oxides", "design": {"base": "Ti", "second": "Mg", "second_percent": 12, "third": "Zr", "third_percent": 28, "fourth": null, "fourth_percent": 0, "nitrogen": 0}, "nominal_atomic_percent": {"Mg": 4.17, "O": 65.28, "Ti": 20.83, "Zr": 9.72}, "method": "One cell of this glass, which learned potentials quenched from the melt and DFT then relaxed. One cell's values scatter about the glass's. Springs kept the hot anions from pairing. So fast a quench leaves more disorder than a real glass has, and the composition may really crystallise or unmix. VASP then calculated the cells in r²SCAN+rVV10 at one k-point, without spin. A cell counts as relaxed if no force is over 0.15 eV/Å. A learned potential proposes how the ions follow a strain or a field, and directions in which it slides are pinned. That can leave one cell's modulus a fifth too high. The moduli are Voigt's averages, an upper bound. Neighbours are counted within 1.32 times the cation's usual distance to its three nearest anions, and their means are over the cations. The mean bond length averages each kind of bond's median. The formation energy is from the elements' crystals and molecules, whose runs had their own cutoff and k-meshes, with no correction. The electrons' responses are plain r²SCAN's. The spectrum is of independent electrons on a finer mesh, with the empty bands raised by HSE06's shift. Tauc's line is fitted where α is 30,000 to 200,000 per cm, and no gap is given where it ends well below the cells' lowest transitions. The index is at 633 nm, from ε∞ in a finite field, with that spectrum's dispersion.", "check_against_measurements": {"summary": "Against measurements on dense films and bulk glasses of oxides and oxynitrides, this method's mean error, and its root-mean-square error in a change, were: density 1% low and 5% (45 cases); Young's modulus 18% low and 21% (29 cases); index 1% high and 3% (34 cases); dielectric constant κ 3% low and 37% (76 cases); Tauc gap 13% low and 23% (31 cases, and 1 with no value). Over amorphous materials of all sorts, they were 1% high and 2% for 50 bond lengths, and 1% high and 13% for 53 coordination numbers. No formation energy or thermal conductivity was compared.", "properties": {"density": {"bar": "met", "least_change_taken_as_resolved": "12%"}, "Young's modulus": {"bar": "missed, with an error in a change of 21% (23% among films), against a bar of 11% and 64% for predicting no change", "least_change_taken_as_resolved": "26%"}, "refractive index": {"bar": "missed, with an error in a change of 4.1% among films, against a bar of 3.5% and 19% for predicting no change", "least_change_taken_as_resolved": "7%"}, "dielectric constant κ": {"bar": "missed, with an error in a change of 37% (45% among films), against a bar of 15% and 90% for predicting no change", "least_change_taken_as_resolved": "57%"}, "Tauc gap": {"bar": "missed, with an error in a change of 23%, against a bar of 9% and 39% for predicting no change", "least_change_taken_as_resolved": "26%"}, "mean bond length": {"bar": "missed, with an error in a change of 2.7% among films, against a bar of 2% and 22% for predicting no change", "least_change_taken_as_resolved": "4%"}, "mean coordination number": {"bar": "missed, with an error in a change of 13% (15% among films), against a bar of 10% and 69% for predicting no change", "least_change_taken_as_resolved": "17%"}}}, "atoms_in_the_cell": {"Mg": 4, "O": 66, "Ti": 21, "Zr": 10}, "density_g_per_cm3": 4.418, "youngs_modulus_gpa": 138.494, "mean_coordination": 6.057, "mean_bond_length_angstrom": 2.019, "formation_energy_ev_per_atom": -3.395, "bulk_modulus_gpa": 135.277, "shear_modulus_gpa": 52.09, "failures": [], "structure_from_the_learned_potential": {"cubic_cell_side_angstrom": 10.485, "positions_angstrom": {"Mg": [[8.644, 6.158, 8.004], [4.722, 1.264, 6.823], [1.976, 1.579, 5.23], [4.569, 3.263, 9.659]], "O": [[3.635, 7.222, 1.697], [0.047, 10.182, 8.288], [7.175, 4.603, 1.408], [3.566, 2.921, 6.324], [8.949, 4.63, 6.888], [3.424, 8.649, 6.249], [4.304, 3.477, 3.675], [6.003, 10.278, 3.844], [9.122, 8.098, 7.348], [9.634, 5.094, 3.747], [2.149, 1.173, 7.494], [6.256, 4.617, 6.388], [4.274, 1.991, 1.868], [0.878, 3.08, 5.853], [6.218, 2.703, 0.292], [2.416, 10.436, 0.723], [6.905, 2.338, 2.954], [8.523, 9.263, 2.748], [4.249, 1.031, 9.93], [3.563, 0.344, 5.446], [1.485, 2.888, 1.256], [1.017, 7.153, 2.104], [0.834, 9.678, 2.571], [2.654, 2.887, 9.281], [7.789, 0.949, 6.808], [0.329, 3.47, 8.41], [6.052, 10.234, 0.785], [5.012, 7.642, 4.099], [6.921, 7.074, 7.564], [3.654, 9.611, 2.729], [9.633, 1.059, 3.441], [5.72, 2.38, 8.193], [9.165, 0.435, 0.765], [1.863, 1.788, 3.346], [0.734, 5.732, 5.659], [2.041, 4.796, 3.31], [4.099, 5.505, 5.352], [1.966, 7.788, 10.429], [6.047, 2.2, 5.547], [8.572, 2.897, 5.256], [2.869, 9.666, 8.602], [6.861, 7.637, 2.257], [10.261, 7.853, 4.312], [0.643, 1.457, 10.089], [7.1, 7.332, 10.114], [2.428, 5.06, 7.626], [3.935, 4.699, 1.49], [4.625, 5.236, 9.646], [2.428, 7.114, 4.291], [0.853, 10.269, 5.407], [7.616, 6.976, 4.656], [4.507, 6.894, 7.437], [6.112, 8.802, 5.824], [7.907, 9.951, 9.222], [8.39, 9.738, 5.084], [8.225, 2.137, 9.164], [10.244, 6.46, 9.081], [9.977, 8.556, 10.412], [9.605, 3.889, 0.343], [1.349, 8.049, 7.288], [7.343, 4.799, 8.992], [4.555, 7.757, 9.707], [6.011, 5.129, 3.492], [5.573, 10.081, 7.989], [1.626, 5.32, 0.083], [9.065, 6.687, 1.332]], "Ti": [[0.158, 6.774, 0.394], [4.321, 0.309, 1.323], [10.456, 8.304, 8.492], [7.086, 8.633, 3.849], [4.317, 8.681, 8.129], [7.821, 3.759, 10.375], [1.919, 3.379, 7.485], [5.949, 6.484, 9.078], [0.806, 3.664, 10.136], [4.893, 3.684, 5.402], [4.426, 9.472, 4.462], [3.339, 6.187, 0.153], [2.42, 0.921, 9.405], [0.735, 6.359, 3.856], [2.201, 8.556, 1.626], [10.095, 9.601, 4.06], [1.993, 9.83, 6.759], [9.975, 4.22, 5.463], [5.781, 3.414, 2.218], [9.483, 0.703, 9.493], [2.674, 3.232, 2.59]], "Zr": [[7.472, 3.071, 7.107], [8.055, 8.73, 0.798], [2.535, 6.603, 6.333], [0.49, 1.064, 1.853], [6.374, 0.891, 9.549], [7.876, 5.902, 2.851], [5.895, 6.613, 5.799], [3.947, 5.89, 3.264], [7.586, 9.425, 7.059], [7.759, 1.243, 4.482]]}}, "structure_relaxed_by_dft": {"cubic_cell_side_angstrom": 10.489, "positions_angstrom": {"Mg": [[8.514, 6.133, 8.097], [4.773, 1.337, 6.755], [2.053, 1.55, 5.282], [4.626, 3.406, 9.586]], "O": [[3.646, 7.159, 1.676], [0.018, 10.094, 8.223], [7.139, 4.58, 1.427], [3.613, 2.981, 6.393], [8.97, 4.695, 6.899], [3.208, 8.923, 6.215], [4.259, 3.492, 3.703], [6.095, 10.238, 3.754], [9.056, 8.034, 7.391], [9.626, 5.085, 3.81], [2.174, 1.135, 7.441], [6.272, 4.684, 6.405], [4.307, 1.908, 1.959], [0.947, 3.112, 5.881], [6.201, 2.706, 0.277], [2.539, 10.358, 0.678], [6.91, 2.345, 2.981], [8.595, 9.189, 2.712], [4.313, 1.031, 9.965], [3.854, 0.593, 5.137], [1.673, 2.709, 1.175], [1.025, 7.226, 2.11], [0.842, 9.742, 2.514], [2.712, 2.892, 9.242], [7.795, 0.949, 6.789], [0.336, 3.444, 8.441], [6.177, 10.238, 0.765], [5.029, 7.606, 4.096], [6.826, 7.153, 7.609], [3.696, 9.558, 2.684], [9.566, 1.06, 3.41], [5.724, 2.453, 8.18], [9.141, 0.412, 0.696], [1.742, 1.852, 3.409], [0.766, 5.757, 5.626], [2.012, 4.811, 3.24], [4.078, 5.522, 5.385], [2.038, 7.679, 10.414], [6.11, 2.294, 5.552], [8.651, 2.888, 5.308], [2.809, 9.679, 8.663], [6.929, 7.594, 2.226], [10.298, 7.853, 4.316], [0.685, 1.335, 10.028], [7.285, 7.268, 10.142], [2.395, 5.139, 7.628], [3.927, 4.615, 1.472], [4.573, 5.43, 9.65], [2.442, 7.113, 4.266], [0.834, 10.313, 5.388], [7.592, 6.982, 4.685], [4.368, 7.062, 7.39], [6.019, 8.861, 5.833], [7.899, 9.953, 9.157], [8.39, 9.715, 5.064], [8.21, 2.103, 9.126], [10.181, 6.373, 9.136], [9.913, 8.484, 10.482], [9.618, 3.444, 0.496], [1.281, 7.979, 7.42], [7.422, 4.676, 9.009], [4.852, 8.202, 9.593], [5.989, 5.079, 3.521], [5.546, 10.26, 7.865], [1.496, 5.197, 0.197], [9.194, 6.275, 1.39]], "Ti": [[0.126, 6.728, 0.474], [4.4, 0.262, 1.335], [10.354, 8.148, 8.579], [7.111, 8.611, 3.824], [4.272, 8.875, 7.955], [7.838, 3.698, 10.442], [1.961, 3.45, 7.489], [5.871, 6.77, 9.175], [0.776, 3.51, 10.165], [4.914, 3.74, 5.417], [4.455, 9.56, 4.465], [3.193, 6.02, 0.257], [2.511, 0.909, 9.442], [0.746, 6.32, 3.821], [2.259, 8.578, 1.579], [10.097, 9.568, 4.011], [1.59, 9.855, 6.97], [9.999, 4.228, 5.505], [5.758, 3.382, 2.23], [9.479, 0.703, 9.446], [2.666, 3.191, 2.626]], "Zr": [[7.503, 3.132, 7.129], [7.943, 8.864, 0.769], [2.506, 6.71, 6.314], [0.411, 1.115, 1.871], [6.37, 0.93, 9.481], [7.864, 5.842, 2.9], [5.847, 6.655, 5.826], [3.957, 5.886, 3.291], [7.574, 9.435, 7.03], [7.766, 1.255, 4.514]]}}, "run_times": ["melt and quench on the learned potential PET-MAD-S 1.6, 6 runs (100 to 101 atoms): 7,414 to 9,307 s each on 4 vCPUs (AMD EPYC).", "r²SCAN+rVV10 relaxation in VASP, 6 runs (100 to 101 atoms): 390 to 3,364 s each on 16 vCPUs (AMD EPYC, Intel Xeon).", "r²SCAN response to a field in VASP, 4 runs (100 to 101 atoms): 2,305 to 2,585 s each on 16 vCPUs (AMD EPYC).", "r²SCAN+rVV10 force constants in VASP, 4 runs (100 to 101 atoms): 858 to 982 s each on 16 vCPUs (AMD EPYC).", "r²SCAN+rVV10 elastic constants in VASP, 6 runs (100 to 101 atoms): 927 to 2,289 s each on 16 vCPUs (AMD EPYC, Intel Xeon).", "HSE06 levels in VASP, 4 runs (100 to 101 atoms): 302 to 432 s each on 16 vCPUs (AMD EPYC).", "r²SCAN optical spectrum in VASP, 4 runs (100 to 101 atoms): 631 to 1,123 s each on 16 vCPUs (AMD EPYC, Intel Xeon)."]}